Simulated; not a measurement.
{"material": "Hf0.5Zr0.5O2 with Ba on 6.25% of the cation sites and compensating vacancies on 3.12% of the O sites, as a (001) film at 0% biaxial strain", "series": ["Hf0.5Zr0.5O2 with n Ba on cation sites and n anion vacancies, in a cell of 32 formula units, as a (001) film at 0% strain: the number n changes", "Hf0.5Zr0.5O2 with 2 X on cation sites and 2 anion vacancies, in a cell of 32 formula units, as a (001) film at 0% strain: the element X changes", "Fluorite oxides with 2 Ba on cation sites and 2 anion vacancies, in a cell of 32 formula units, as a (001) film at 0% strain: the host changes", "Hf0.5Zr0.5O2 with 2 Ba on cation sites and 2 anion vacancies, in a cell of 32 formula units, as a (001) film: the strain changes"], "method": "Plane-wave PAW DFT in our DFT code, with static nuclei, in a neutral periodic cell of 32 formula units, Hf15Zr15Ba2O62. Structures were searched with the learned potential PET-MAD, which also proposed the steps, and relaxed on r²SCAN+rVV10's forces at the k-point (¼, ¼, ¼). Values in r²SCAN, PBEsol and LDA are each relaxed again in that functional, on its own lattice, and HSE06's are single points on the r²SCAN+rVV10 structures. Energies, gaps and charges are taken on four k-points that include Γ, after a search for lower electronic states, which also tries spin in the main method, and in the others if the gap is narrow. A gap is between the last filled and the first empty level there, a defect's included. The smooth cutoff is centred at 570 eV, or 510 eV in HSE06. The film is a bulk cell with no surfaces, whose plane is held at this strain from the same composition's stress-free polar phase (positive is tensile). It can stretch and shear out of that plane. The polar phase's long axis is a, its polar and spacer layers alternate along b, and its polar axis is c. Space groups are those of the pure oxides. Each phase was tested for a plateau by relaxing its atoms further, towards 0.001 eV/Å, and then its cell if they moved, and any fall of over 0.5 meV per formula unit was kept. The cations are in one fixed quasi-random arrangement. Coordinations are Hoppe's effective ones, with their weighted bond lengths. PET-MAD tried each compensating vacancy or guest anion on each site in turn, separately in each stress-free phase. With several such vacancies that reaches only a few of their arrangements, so a phase's lowest one may lie several to tens of meV per formula unit under the one that is given. The search for the tetragonal phase leans against forms in which Hf and Zr lose their eighth bond, and of two searches for a sevenfold phase, one that keeps it whole is preferred to one that half collapses. Each rival phase is clamped to the same plane, in the lowest of the orientations that fit it best. The polar phase has the film's named orientation, and is listed again in its own lowest one, which is the fair match for its rivals. Lattices are in the first one's axes. The orientations that are tried follow the pure phase's shape and symmetry, so with dopants or vacancies an untried one can lie lower. The other methods keep the main one's orientations, which needn't be their lowest, as the functionals differ in how far they favour a denser one. A phase that wasn't found may last in an orientation that fits less well. Two cells' levels are lined up by the mean electrostatic potential at their O atoms. There is no vibrational, surface or interface energy.", "known_errors": ["The checks against measurements give mean differences, for r²SCAN+rVV10 unless another method is named. Our marks were set beforehand. A value's is in brackets, and changes between compositions or stresses have to be within 50% of their size, with 80% going the right way.", "The polar phase's lattice constants, against measured ones of HfO2 with Ce, Y or Zr and of ZrO2: 0.6% off on 16 values (mark 1%). This met our marks.", "The HSE06 gap, against a film of Hf0.5Zr0.5O2: 6% too high on 1 value (mark 10%). This met our marks.", "The tetragonal phase's energy over the monoclinic's at 0 K, against the heats of that change in hot HfO2 and ZrO2: 28% too high on 2 values (mark 30%); the change is 98% off. This missed our marks.", "Whether the dopants with which one lab found a high remanent polarisation (Y, La, Sr, Ba, Nd, Sm and Er) favour polar over monoclinic HfO2, at 6.25%, more than those with a low one (Al, Ga, In, Mg, Co and Ni): 42 of 42 pairs go the right way. This met our marks. The order within either group wasn't tested.", "Which way HfO2's phases move with more Y, Sr, Ba, Mg or Ce, against experiment: 5 of 6 go the right way. This met our marks. The wrong one is Mg's.", "Other dopants weren't checked, nor the effects of vacancies or strain.", "VASP's r²SCAN+rVV10 differs by 6% on 23 energies (of 36 meV per formula unit on average).", "In undoped crystals, on 33 energies (of 47 meV per formula unit on average), the differences from the RPA are 6% for r²SCAN+rVV10, 33% for r²SCAN, 13% for PBEsol, 35% for LDA and 50% for HSE06.", "A doped cell's stress-free phases are searched twice, the second time harder. So a lower form may remain.", "Another quasi-random arrangement of the dopants changed 84 energies between phases by 24% on average, and 28 meV per formula unit at most."], "doubts": ["Some of these results are doubtful; see the notes after them."], "energy_over_the_polar_phase_meV_per_formula_unit": {"monoclinic (P2₁/c)": {"r²SCAN+rVV10": -10.5, "r²SCAN": -21.9, "PBEsol": -24.0, "LDA": -13.7, "HSE06": -28.4, "methods_agree_on_the_sign": "yes"}, "antipolar orthorhombic (Pbca)": {"r²SCAN+rVV10": -24.8, "r²SCAN": -22.1, "PBEsol": -21.5, "LDA": -22.8, "HSE06": -21.2, "methods_agree_on_the_sign": "yes"}, "tetragonal (P4₂/nmc)": {"r²SCAN+rVV10": 15.8, "r²SCAN": 13.9, "PBEsol": 8.4, "LDA": 4.1, "HSE06": 8.9, "methods_agree_on_the_sign": "yes"}, "best-oriented polar": {"r²SCAN+rVV10": 0.0, "r²SCAN": 0.0, "PBEsol": 0.0, "LDA": 0.0, "HSE06": 0.0, "methods_agree_on_the_sign": "too close to tell"}}, "lowest_of_these": {"r²SCAN+rVV10": "antipolar", "r²SCAN": "antipolar or monoclinic (within 2 meV)", "PBEsol": "monoclinic", "LDA": "antipolar", "HSE06": "monoclinic"}, "changes": {"from": "Hf0.5Zr0.5O2 with Ba on 6.25% of the cation sites and compensating vacancies on 3.12% of the O sites, stress-free", "the monoclinic (P2₁/c) phase's energy over that of the polar phase in the film's named orientation, in meV per formula unit": {"r²SCAN+rVV10": 2.5, "r²SCAN": 4.1, "PBEsol": 3.3, "LDA": 2.5, "HSE06": 6.2, "methods_agree_on_the_sign": "yes"}, "the antipolar orthorhombic (Pbca) phase's energy over that of the polar phase in the film's named orientation, in meV per formula unit": {"r²SCAN+rVV10": 0.9, "r²SCAN": 0.7, "PBEsol": 0.6, "LDA": 1.0, "HSE06": -0.7, "methods_agree_on_the_sign": "too close to tell"}, "the tetragonal (P4₂/nmc) phase's energy over that of the polar phase in the film's named orientation, in meV per formula unit": {"r²SCAN+rVV10": 19.0, "r²SCAN": 17.0, "PBEsol": 16.8, "LDA": 18.9, "HSE06": 18.4, "methods_agree_on_the_sign": "yes", "note": "In the other case the tetragonal cell has lost many of its eighth bonds."}, "the polar phase's gap, in eV": {"r²SCAN+rVV10": 0.0, "r²SCAN": 0.0, "PBEsol": 0.0, "LDA": 0.0, "HSE06": 0.0, "methods_agree_on_the_sign": "too close to tell"}, "the polar phase's last filled and first empty levels, in eV": {"HSE06": [0.0, 0.0]}}, "phases": {"polar orthorhombic (Pca2₁)": {"search": "PET-MAD relaxed 17 starts, of which 17 kept this phase, and r²SCAN+rVV10 refined 1.", "r²SCAN+rVV10": {"a_b_c_A": [5.297, 5.035, 5.121], "angles_deg": [90.1, 90.1, 90.0], "volume_per_cation_site_A3": 34.15, "by_element": {"Ba": {"coordination": 6.8, "bond_A": 2.607, "bader_charge_e": 1.53}, "Hf": {"coordination": 6.6, "bond_A": 2.127, "bader_charge_e": 2.72}, "Zr": {"coordination": 6.4, "bond_A": 2.138, "bader_charge_e": 2.67}, "O": {"coordination": 3.2, "bond_A": 2.133, "bader_charge_e": -1.35}}, "mean_anion_shifts_from_fluorite_A": {"tetragonal_along_a": 0.355, "polar_along_c": 0.295, "antipolar_along_c": 0.295}, "mean_stress_in_the_plane_GPa": 0.0, "rms_shift_from_the_pure_phase_A": 0.19}, "r²SCAN": {"a_b_c_A": [5.313, 5.051, 5.138]}, "PBEsol": {"a_b_c_A": [5.286, 5.033, 5.115]}, "LDA": {"a_b_c_A": [5.24, 4.992, 5.069], "angles_deg": [90.1, 90.1, 90.0]}, "gap_eV": {"r²SCAN+rVV10": 4.25, "r²SCAN": 4.27, "PBEsol": 3.72, "LDA": 3.71, "HSE06": 5.32}, "lowest_sites_found": [{"what": "anion vacancy", "bonded_sites": ["Ba", "Hf", "Zr"], "nearest_dopant_A": 2.0, "nearest_vacancy_A": 7.0}, {"what": "anion vacancy", "bonded_sites": ["Ba", "Hf", "Zr"], "nearest_dopant_A": 2.0, "nearest_vacancy_A": 7.0}]}, "monoclinic (P2₁/c)": {"search": "PET-MAD relaxed 18 starts, of which 18 kept this phase, and r²SCAN+rVV10 refined 2.", "r²SCAN+rVV10": {"a_b_c_A": [5.297, 5.035, 5.281], "angles_deg": [98.0, 90.0, 90.0], "volume_per_cation_site_A3": 34.87, "by_element": {"Ba": {"coordination": 5.9, "bond_A": 2.576, "bader_charge_e": 1.54}, "Hf": {"coordination": 6.6, "bond_A": 2.122, "bader_charge_e": 2.71}, "Zr": {"coordination": 6.5, "bond_A": 2.135, "bader_charge_e": 2.67}, "O": {"coordination": 3.3, "bond_A": 2.131, "bader_charge_e": -1.35}}, "mean_stress_in_the_plane_GPa": -0.6}, "r²SCAN": {"a_b_c_A": [5.313, 5.051, 5.313], "angles_deg": [98.2, 90.0, 90.0]}, "PBEsol": {"a_b_c_A": [5.286, 5.033, 5.291], "angles_deg": [98.4, 90.0, 90.0]}, "LDA": {"a_b_c_A": [5.24, 4.992, 5.239], "angles_deg": [98.3, 90.0, 90.0]}, "gap_eV": {"r²SCAN+rVV10": 4.36, "r²SCAN": 4.35, "PBEsol": 3.8, "LDA": 3.8, "HSE06": 5.45}, "last_filled_and_first_empty_levels'_shifts_from_the_polar_phase_eV": {"HSE06": [-0.05, 0.08]}, "lowest_sites_found": [{"what": "anion vacancy", "bonded_sites": ["Ba", "Hf", "Zr"], "nearest_dopant_A": 2.1, "nearest_vacancy_A": 7.5}, {"what": "anion vacancy", "bonded_sites": ["Ba", "Hf", "Zr"], "nearest_dopant_A": 2.1, "nearest_vacancy_A": 7.5}]}, "antipolar orthorhombic (Pbca)": {"search": "PET-MAD relaxed 18 starts, of which 18 kept this phase, and r²SCAN+rVV10 refined 1.", "r²SCAN+rVV10": {"a_b_c_A": [5.297, 5.035, 5.118], "angles_deg": [90.0, 89.6, 90.0], "volume_per_cation_site_A3": 34.12, "by_element": {"Ba": {"coordination": 7.2, "bond_A": 2.637, "bader_charge_e": 1.54}, "Hf": {"coordination": 6.6, "bond_A": 2.128, "bader_charge_e": 2.72}, "Zr": {"coordination": 6.5, "bond_A": 2.144, "bader_charge_e": 2.68}, "O": {"coordination": 3.2, "bond_A": 2.135, "bader_charge_e": -1.35}}, "mean_stress_in_the_plane_GPa": 1.4}, "r²SCAN": {"a_b_c_A": [5.313, 5.051, 5.134], "angles_deg": [90.0, 89.5, 90.0]}, "PBEsol": {"a_b_c_A": [5.286, 5.033, 5.111], "angles_deg": [90.0, 89.6, 90.0]}, "LDA": {"a_b_c_A": [5.24, 4.992, 5.064], "angles_deg": [90.0, 89.7, 90.0]}, "gap_eV": {"r²SCAN+rVV10": 4.38, "r²SCAN": 4.39, "PBEsol": 3.86, "LDA": 3.83, "HSE06": 5.5}, "last_filled_and_first_empty_levels'_shifts_from_the_polar_phase_eV": {"HSE06": [-0.12, 0.06]}, "lowest_sites_found": [{"what": "anion vacancy", "bonded_sites": ["Ba", "Hf", "Zr"], "nearest_dopant_A": 2.0, "nearest_vacancy_A": 6.6}, {"what": "anion vacancy", "bonded_sites": ["Ba", "Hf", "Hf"], "nearest_dopant_A": 2.0, "nearest_vacancy_A": 6.6}]}, "tetragonal (P4₂/nmc)": {"search": "PET-MAD relaxed 18 starts, of which 18 kept this phase, and r²SCAN+rVV10 refined 2.", "r²SCAN+rVV10": {"a_b_c_A": [5.297, 5.035, 5.123], "angles_deg": [90.0, 89.5, 90.0], "volume_per_cation_site_A3": 34.16, "by_element": {"Ba": {"coordination": 7.4, "bond_A": 2.609, "bader_charge_e": 1.54}, "Hf": {"coordination": 6.5, "bond_A": 2.125, "bader_charge_e": 2.72}, "Zr": {"coordination": 6.6, "bond_A": 2.148, "bader_charge_e": 2.69}, "O": {"coordination": 3.3, "bond_A": 2.141, "bader_charge_e": -1.36}}, "mean_stress_in_the_plane_GPa": -0.9, "rms_shift_from_the_pure_phase_A": 0.38, "share_of_Hf_and_Zr_with_eight_bonds_of_those_that_vacancies_allow": 0.36}, "r²SCAN": {"a_b_c_A": [5.313, 5.051, 5.135], "angles_deg": [89.9, 89.6, 90.0]}, "PBEsol": {"a_b_c_A": [5.286, 5.033, 5.114], "angles_deg": [90.0, 89.5, 90.0]}, "LDA": {"a_b_c_A": [5.24, 4.992, 5.071], "angles_deg": [90.0, 89.4, 90.0]}, "gap_eV": {"r²SCAN+rVV10": 4.38, "r²SCAN": 4.4, "PBEsol": 3.9, "LDA": 3.89, "HSE06": 5.52}, "last_filled_and_first_empty_levels'_shifts_from_the_polar_phase_eV": {"HSE06": [-0.05, 0.15]}, "lowest_sites_found": [{"what": "anion vacancy", "bonded_sites": ["Ba", "Hf", "Zr", "Zr"], "nearest_dopant_A": 2.1, "nearest_vacancy_A": 5.7}, {"what": "anion vacancy", "bonded_sites": ["Ba", "Hf", "Hf", "Zr"], "nearest_dopant_A": 2.1, "nearest_vacancy_A": 5.7}]}, "best-oriented polar": {"search": "PET-MAD relaxed 18 starts, of which 18 kept this phase, and r²SCAN+rVV10 refined 2.", "r²SCAN+rVV10": {"a_b_c_A": [5.297, 5.035, 5.121], "angles_deg": [90.1, 90.1, 90.0], "volume_per_cation_site_A3": 34.15, "by_element": {"Ba": {"coordination": 6.8, "bond_A": 2.607, "bader_charge_e": 1.53}, "Hf": {"coordination": 6.6, "bond_A": 2.127, "bader_charge_e": 2.72}, "Zr": {"coordination": 6.4, "bond_A": 2.138, "bader_charge_e": 2.67}, "O": {"coordination": 3.2, "bond_A": 2.133, "bader_charge_e": -1.35}}, "mean_stress_in_the_plane_GPa": 0.0}, "r²SCAN": {"a_b_c_A": [5.313, 5.051, 5.138]}, "PBEsol": {"a_b_c_A": [5.286, 5.033, 5.115]}, "LDA": {"a_b_c_A": [5.24, 4.992, 5.069], "angles_deg": [90.1, 90.1, 90.0]}, "gap_eV": {"r²SCAN+rVV10": 4.25, "r²SCAN": 4.27, "PBEsol": 3.72, "LDA": 3.71, "HSE06": 5.32}, "last_filled_and_first_empty_levels'_shifts_from_the_polar_phase_eV": {"HSE06": [0.0, 0.0]}}, "non-polar orthorhombic (Pbcn)": {"not_found": "It wasn't found without stress, so it wasn't tried as a film."}}, "r²SCAN+rVV10_structure_of_the_polar_phase": {"cell_A": [[10.594, 0.0, 0.0], [0.0, 10.07, 0.0], [-0.018, -0.023, 10.242]], "fractional_positions": {"Ba": "0.9919 0.9660 0.9915; 0.2569 0.4700 0.2397", "Hf": "0.0198 0.0138 0.4969; 0.9799 0.2468 0.7514; 0.0198 0.5091 0.5000; 0.9894 0.7406 0.2606; 0.2666 0.2403 0.5094; 0.2698 0.7429 0.4970; 0.5016 0.2360 0.2619; 0.4851 0.2450 0.7534; 0.5097 0.5110 0.9968; 0.5155 0.5152 0.4991; 0.4834 0.7476 0.2526; 0.7344 0.0147 0.7484; 0.7627 0.2476 0.0007; 0.7706 0.2442 0.5017; 0.7456 0.7368 0.0135", "Zr": "0.9807 0.2449 0.2471; 0.0108 0.5217 0.0015; 0.9892 0.7350 0.7292; 0.2323 0.0192 0.2562; 0.2355 0.0077 0.7443; 0.2546 0.2343 0.9794; 0.2329 0.5107 0.7493; 0.2693 0.7467 0.0001; 0.5135 0.0157 0.0044; 0.5191 0.0104 0.5032; 0.4844 0.7440 0.7496; 0.7420 0.0125 0.2474; 0.7349 0.5123 0.2573; 0.7326 0.5104 0.7529; 0.7656 0.7471 0.5037", "O": "0.1450 0.1667 0.1335; 0.1200 0.1589 0.3788; 0.1306 0.1472 0.6236; 0.1197 0.1573 0.8643; 0.0378 0.4169 0.1739; 0.1803 0.4094 0.4701; 0.0595 0.4211 0.6945; 0.1855 0.4216 0.9476; 0.1140 0.6813 0.1126; 0.1180 0.6487 0.3795; 0.1353 0.6487 0.6207; 0.1141 0.6532 0.8677; 0.0654 0.9236 0.2345; 0.1935 0.9235 0.4525; 0.0623 0.9152 0.6910; 0.2071 0.9118 0.9201; 0.3865 0.1407 0.1250; 0.3732 0.1131 0.3747; 0.3879 0.1107 0.6253; 0.3694 0.1048 0.8711; 0.4254 0.3492 0.4229; 0.3143 0.3363 0.6923; 0.4268 0.3449 0.9294; 0.3951 0.6297 0.1143; 0.3805 0.6199 0.3804; 0.3817 0.6047 0.6247; 0.3655 0.6096 0.8722; 0.3234 0.8597 0.1765; 0.4345 0.8509 0.4272; 0.3216 0.8404 0.6765; 0.4493 0.8450 0.9278; 0.6341 0.1467 0.1282; 0.6254 0.1448 0.3795; 0.6355 0.1516 0.6280; 0.6116 0.1456 0.8794; 0.5333 0.4107 0.1778; 0.6749 0.4075 0.4290; 0.5652 0.4147 0.6828; 0.6782 0.4160 0.9317; 0.6289 0.6391 0.1325; 0.6190 0.6505 0.3786; 0.6337 0.6460 0.6284; 0.6140 0.6469 0.8792; 0.5761 0.9092 0.1759; 0.6875 0.9126 0.4286; 0.5708 0.9123 0.6791; 0.7076 0.9157 0.9323; 0.8744 0.1217 0.1279; 0.8709 0.1062 0.3772; 0.8851 0.1091 0.6223; 0.8527 0.1297 0.8636; 0.7976 0.3440 0.1824; 0.9281 0.3470 0.4279; 0.8139 0.3466 0.6744; 0.9217 0.3602 0.9226; 0.8720 0.6096 0.1257; 0.8665 0.6105 0.3758; 0.8813 0.6020 0.6240; 0.8684 0.6507 0.8802; 0.8284 0.8477 0.1706; 0.9370 0.8372 0.4489; 0.8195 0.8452 0.6869"}}, "notes_on_the_results": {"doubts": ["The cell that is listed as tetragonal is so only on average. It has distorted with the cell's own period, and only 36% of the Hf and Zr that could have eight bonds keep them. An undistorted tetragonal phase would lie higher."]}, "run_times": ["one phase's search with PET-MAD, and its r²SCAN+rVV10 relaxations in our DFT code, 4 runs (94 atoms): 1,306 to 2,038 s each on 4 vCPUs (AMD EPYC).", "one phase's search with PET-MAD, and its r²SCAN+rVV10 relaxations in our DFT code, 6 runs (94 atoms): 1,287 to 5,390 s each on 8 vCPUs (AMD EPYC).", "tighter r²SCAN+rVV10 relaxations of the phases in our DFT code, 6 runs (94 atoms): 62 to 125 s each on 8 vCPUs (AMD EPYC 9755, Intel Xeon).", "one phase's r²SCAN+rVV10 relaxations in our DFT code as a clamped film, with starts and steps from PET-MAD, 5 runs (94 atoms): 171 to 385 s each on 8 vCPUs (AMD EPYC, AMD EPYC 9755, Intel Xeon).", "r²SCAN+rVV10 single points in our DFT code, with a search for lower electronic states and Bader charges (94 atoms): 1,848 s on 8 vCPUs (AMD EPYC 9755).", "the phases, bands and saddle relaxed again in r²SCAN, in our DFT code, with steps from PET-MAD (94 atoms): 1,188 s on 8 vCPUs (AMD EPYC 9755).", "tighter r²SCAN relaxations of the phases in our DFT code (94 atoms): 298 s on 8 vCPUs (AMD EPYC 9755).", "r²SCAN single points in our DFT code, with a search for lower electronic states (94 atoms): 637 s on 8 vCPUs (AMD EPYC 9755).", "the phases, bands and saddle relaxed again in PBEsol, in our DFT code, with steps from PET-MAD (94 atoms): 754 s on 8 vCPUs (AMD EPYC 9755).", "tighter PBEsol relaxations of the phases in our DFT code (94 atoms): 244 s on 8 vCPUs (AMD EPYC 9755).", "PBEsol single points in our DFT code, with a search for lower electronic states (94 atoms): 152 s on 8 vCPUs (AMD EPYC 9755).", "the phases, bands and saddle relaxed again in LDA, in our DFT code, with steps from PET-MAD (94 atoms): 762 s on 8 vCPUs (AMD EPYC 9755).", "tighter LDA relaxations of the phases in our DFT code (94 atoms): 293 s on 8 vCPUs (AMD EPYC 9755).", "LDA single points in our DFT code, with a search for lower electronic states (94 atoms): 212 s on 8 vCPUs (AMD EPYC 9755).", "HSE06 single points in our DFT code, with a search for lower electronic states, 2 runs (94 atoms): 14 to 66 s each on one H100."]}